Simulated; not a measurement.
{"formula": "NaV2Br6", "space_group": "C2/m", "property": "plasma frequency and Fermi velocity", "method": {"name": "r²SCAN+U+rVV10 (U = 1 eV on V)", "program": "The DFT code and BoltzTraP2 26.3.1", "known_error": "In our tests on 28 metals, its plasma frequencies missed the measured ones by 13% in the median and were mostly too high, most of all in the magnets Fe and FeSn, at 1.7 and 2.6 times the measured."}, "notes": ["BoltzTraP2 interpolated the bands from 647 irreducible k-points. The sums over the Fermi surface are at 300 K, without spin–orbit coupling. The plasma frequency is Drude's, unscreened. All electrons are taken to have one mean free path λ, which isn't calculated. Correlations that make electrons heavier are left out.", "These figures depend on the U, and this method can leave a real Mott insulator metallic.", "These are the figures of the magnetic order that is given, and can change much with that order.", "The remaining notes are on the crystal's structure and ground state.", "r²SCAN+U+rVV10 can choose the wrong magnetic order, or give one to a crystal that really has none.", "With a U, an order of the d orbitals can distort a crystal far more than it really does."], "caution": "The crystal's structure or ground state is in some doubt; see the notes after the results.", "structure": {"cell": {"a": 6.588, "b": 11.518, "c": 6.359, "beta": 90.18}, "sites": [["Na", "2a", 0, 0, 0], ["V", "4h", 0, 0.3343, 0.5], ["Br", "4i", 0.3624, 0, 0.2667], ["Br", "8j", 0.179, 0.179, 0.7314]], "relaxed_in": "r²SCAN+U+rVV10 (U = 1 eV on V)", "starting_structure": "a calculated one from the Alexandria database"}, "values": {"plasma_frequency_eV": 0.44, "rms_fermi_velocity_1e5_m_per_s": 0.81, "resistivity_times_mean_free_path_1e-16_ohm_m2": 225, "lowest_plasma_frequency_eV": 0.23, "highest_plasma_frequency_eV": 0.58, "resistivity_times_mean_free_path_along_best_axis_1e-16_ohm_m2": 139, "resistivity_times_mean_free_path_along_worst_axis_1e-16_ohm_m2": 573, "spin_polarisation_of_current_percent": 100}, "ground_state": {"method": "r²SCAN+U+rVV10", "program": "dft", "energy_above_hull_meV_per_atom": 23, "magnetic_order": "ferromagnetic", "kind_of_order_is_decided_in_this_method": false}, "notes_on_the_results": {"notes": ["The plasma frequency is 0.58 eV along b, 0.43 at 10° from a and 0.23 at 10° from the normal to the ab plane, with a root mean square of 0.44.", "The resistivity times λ is 139 × 10⁻¹⁶ Ω m² along b, 228 at 13° from a and 573 at 13° from the normal to the ab plane, with a harmonic mean of 225.", "The mean plasma frequency is 0.44 eV for the majority spin and 0.00 eV for the minority spin, which add in squares. In these sums the two spins have 0.31 and 0.00 states per eV and atom. With one relaxation time, the current's spin polarisation is 100%, in favour of the majority spin.", "The remaining notes are on the crystal's structure and ground state.", "The crystal's structure is within 0.1 Å of space group P-31m.", "The crystal's relaxation began in space group P-31m with 9 atoms in the primitive cell, and didn't keep that symmetry.", "The magnetic order is undecided, since the lowest states are too close to rank with confidence.", "The crystal comes out as a metal with its U, which suits insulators: a U favours moments, and an order of charges or orbitals that would open a gap can be missed."]}, "run_times": {"this_property": ["r²SCAN+U+rVV10 single point with band energies, 5 runs (9 atoms, 432 k-points, spin-polarised): from 19 s (bands at 90 k-points) to 48 s (bands at 251 k-points) on 16 vCPUs, summing to 2.6 min.", "BoltzTraP2, band interpolation and Boltzmann transport, 3 runs (9 atoms, 4 bands): from 2 s (90 irreducible k-points) to 4 s (647 irreducible k-points) on 4 vCPUs (AMD EPYC), summing to 8 s.", "Together these used 42 vCPU-minutes."]}}